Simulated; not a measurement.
{"formula": "RaZnAm2S5", "space_group": "I4/mcm", "property": "band gap", "method": {"name": "HSE06, without phonons or spin–orbit coupling", "program": "our DFT code", "known_error": "We have no test on such magnets, and in our tests on four magnetic dioxides of actinides HSE06 missed the measured gap by 0.3 eV on average."}, "notes": ["The least direct gap is taken within one spin.", "With americium this gap may depend on the code: in our one test, of its diiodide, VASP's was 0.4 eV narrower than our DFT code's.", "HSE06 with spin–orbit coupling isn't set up here for magnets.", "Spin–orbit coupling, which is left out, splits a partly filled f shell, and may change this gap markedly.", "Coordinates of k are in the reciprocal axes of the conventional cell.", "The remaining notes are on the crystal's structure and ground state.", "Nearly all the compounds of Am and Ra from which the hull is built are copies of like elements' compounds, so a missing competing phase is likelier than usual.", "A partly filled 5f shell has several states in r²SCAN, and a calculation can end in one that is up to 0.1 eV per atom above the lowest, with another gap and another ranking of the magnetic orders. In our tests against measurement, r²SCAN bound trivalent americium too weakly, by about 0.8 eV for each Am atom, and tetravalent by 0.4. So it can make americium divalent where it really isn't.", "The ground state's moments on americium are the spins alone, without the orbital moments that spin–orbit coupling brings. In trivalent americium, the usual kind, the orbital moment cancels the spin, so americium may really have no moment.", "r²SCAN puts the filled 5f levels of americium too high and the empty ones too low, which can close a gap, and then makes its magnetic order unreliable.", "r²SCAN can give a metal moments that are too large, or that the real one lacks, and can choose the wrong order."], "caution": "Some of these results are doubtful; see the notes after them.", "structure": {"cell": {"a": 7.832, "c": 13.775}, "sites": [["Ra", "4a", 0, 0, 0.25], ["Zn", "4b", 0, 0.5, 0.25], ["Am", "8h", 0.1649, 0.6649, 0], ["S", "4c", 0, 0, 0], ["S", "16l", 0.1485, 0.6485, 0.3671]], "relaxed_in": "r²SCAN", "starting_structure": "a guess, made by putting other elements into another crystal's structure, with its cell estimated from like compounds, by learned potentials and a fit to DFT's volumes"}, "values": {"band_gap_eV": 1.25, "gap_type": "indirect", "valence_top_at": "Γ", "conduction_bottom_at": "zone-boundary point k = (0, 0, 1)", "least_direct_gap_eV": 1.3, "least_direct_gap_at": "zone-boundary point k = (0, 0, 1)", "band_gap_with_spin_orbit_eV": null}, "ground_state": {"method": "r²SCAN", "program": "our DFT code", "energy_above_hull_meV_per_atom": 33, "band_gap_eV": 0.0, "band_gap_with_spin_orbit_eV": 0.0, "magnetic_order": "ferromagnetic"}, "notes_on_the_results": {"notes": ["Both edges belong to the majority spin.", "HSE06's state is the lower of two that were found with the d or f orbitals filled differently, by 8 meV per atom.", "The structure was relaxed as a metal's, since r²SCAN leaves it no gap.", "The remaining notes are on the crystal's structure and ground state.", "Spin–orbit coupling takes the ground state's density of states at the Fermi level from 0.62 to 0.90 per eV per atom. So large a change may come from a sharp peak, and is then unreliable."]}, "run_times": {"this_property": ["Our DFT code, HSE06 single point with band energies, 2 runs (18 atoms, 16 k-points, bands at 4 k-points, spin-polarised): 3.1 to 4.9 min each on 32 vCPUs (AMD EPYC).", "Our DFT code, PBEsol+U single point, 3 runs (18 atoms, 2×2×2 k-mesh, spin-polarised): 28 to 98 s each on 4 vCPUs, summing to 2.6 min.", "Our DFT code, PBEsol+U search for the lowest filling of the orbitals (18 atoms, 2×2×2 k-mesh, spin-polarised, light settings): 9.5 min on 4 vCPUs (AMD EPYC).", "Together these used 5.1 vCPU-hours."]}}